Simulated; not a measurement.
{"formula": "SrFeSn3", "space_group": "I4mm", "property": "plasma frequency and Fermi velocity", "method": {"name": "r²SCAN", "program": "The DFT code and BoltzTraP2 26.3.1", "known_error": "In our tests on 28 metals, its plasma frequencies missed the measured ones by 13% in the median and were mostly too high, most of all in the magnets Fe and FeSn, at 1.7 and 2.6 times the measured."}, "notes": ["BoltzTraP2 interpolated the bands from 6902 irreducible k-points. The sums over the Fermi surface are at 300 K, without spin–orbit coupling. The plasma frequency is Drude's, unscreened. All electrons are taken to have one mean free path λ, which isn't calculated. Correlations that make electrons heavier are left out.", "These are the figures of the magnetic order that is given, and can change much with that order.", "The remaining notes are on the crystal's structure and ground state.", "r²SCAN puts the magnetic metals Cr, Fe and Co too low in energy beside many of their compounds, so one that has been made can seem unstable, most of all where that element is among its competing phases. r²SCAN puts grey tin, the reference for Sn, about 0.1 eV per atom too far below white tin, the metal (against the real difference in Mehl et al., arXiv:2010.07168). So a metal's formation energy can be about 0.1 eV too high for each Sn atom, as our fit to measured intermetallics also finds, with a wide scatter. That changes its energy above the hull only where elemental Sn is a competing phase.", "r²SCAN can give a metal moments that are too large, or that the real one lacks, and can choose the wrong order."], "structure": {"cell": {"a": 4.85, "c": 10.99}, "sites": [["Sr", "2a", 0, 0, 0], ["Fe", "2a", 0, 0, 0.3302], ["Sn", "2a", 0, 0, 0.5597], ["Sn", "4b", 0, 0.5, 0.2453]], "relaxed_in": "r²SCAN", "starting_structure": "a calculated one from the Alexandria database"}, "values": {"plasma_frequency_eV": 3.79, "rms_fermi_velocity_1e5_m_per_s": 4.94, "resistivity_times_mean_free_path_1e-16_ohm_m2": 19.6, "lowest_plasma_frequency_eV": 3.29, "highest_plasma_frequency_eV": 4.02, "resistivity_times_mean_free_path_along_best_axis_1e-16_ohm_m2": 17.7, "resistivity_times_mean_free_path_along_worst_axis_1e-16_ohm_m2": 25.1, "spin_polarisation_of_current_percent": 45}, "ground_state": {"method": "r²SCAN", "program": "dft", "energy_above_hull_meV_per_atom": 170, "magnetic_order": "ferromagnetic"}, "notes_on_the_results": {"notes": ["The plasma frequency is 4.02 eV in the ab plane and 3.29 along c, with a root mean square of 3.79.", "The resistivity times λ is 17.7 × 10⁻¹⁶ Ω m² in the ab plane and 25.1 along c, with a harmonic mean of 19.6.", "The mean plasma frequency is 3.22 eV for the majority spin and 2.00 eV for the minority spin, which add in squares. In these sums the two spins have 0.18 and 0.40 states per eV and atom, with root-mean-square velocities of 7.47 and 3.15 × 10⁵ m/s. With one relaxation time, the current's spin polarisation is 45%, in favour of the majority spin."]}, "run_times": {"this_property": ["r²SCAN single point with band energies (5 atoms, 784 k-points, bands at 66 k-points, spin-polarised): 22 s on 4 vCPUs (AMD EPYC).", "r²SCAN single point with band energies, 15 runs (5 atoms, 784 k-points, spin-polarised): from 19 s (bands at 380 k-points) to 87 s (bands at 1,380 k-points) on 16 vCPUs, summing to 13 min.", "BoltzTraP2, band interpolation and Boltzmann transport, 5 runs (5 atoms): from 16 s (10 bands, 153 irreducible k-points) to 76 s (11 bands, 2,616 irreducible k-points) on 4 vCPUs (AMD EPYC), summing to 2.5 min.", "BoltzTraP2, band interpolation and Boltzmann transport (5 atoms, 11 bands, 6,902 irreducible k-points): 4.2 min on 32 vCPUs (AMD EPYC).", "Together these used 5.9 vCPU-hours."]}}